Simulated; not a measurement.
{"material": "amorphous Al₀.₈Si₀.₂O₀.₃₆N₀.₈₃ on InAlAs₂", "family": "amorphous insulators on silicon, germanium and other cubic channels", "design": {"channel": "InAlAs2", "host": "Al", "guest": "Si", "share": 0.2, "nitrogen": 0.7}, "what": "one periodic stack of amorphous Al₀.₈Si₀.₂O₀.₃₆N₀.₈₃ and InAlAs₂(001), with two interfaces", "formula": "Al93In24As40N77O34Si17", "method": "A stack is periodic, with two abrupt interfaces on InAlAs₂(001), and has no native oxide, interlayer, hydrogen or fixed charge. Both of the channel's faces end in Al and In. The insulator has just enough extra anions to take the electrons of the faces' cut bonds. The channel is an unstrained, ordered cell of eight atoms, and not a random alloy. The insulator was melted and quenched between the faces by the learned potential PET-MAD, with every mass set to 25 u, under restraints that keep the channel whole, its back bonds free of anions, the anions apart and the film unpolarised. Then r²SCAN relaxed it for up to about eight steps at one k-point, with the channel's inner planes held, and lined up the two sides by the potentials at their atoms. The insulator's edges are medians over 6 cells of the glass alone, which PET-MAD quenched and r²SCAN relaxed. They are from PBE0 with 1/ε∞ of exact exchange, in one snapshot of PET-MAD's zero-point and 300 K vibrations. The channel's edges are HSE06's at r²SCAN's lattice, with the valence edge raised as spin–orbit coupling raises r²SCAN's. The code is our DFT code, but for the channel's lattice and spin–orbit shift and the glass's ε∞, which are VASP's.", "check_against_measurements": {"summary": "This method failed its check, against internal photoemission from one group on 12 channels and photoemission from seven groups on silicon. Between channels, a change in the insulator's conduction edge over the channel's valence edge was 0.68 eV off (root mean square), where 0.5 was allowed and predicting no change gives 0.70. A change of insulator was 0.69 eV off for electrons, against 0.64, and 0.87 for holes, against 0.92. Without silica, both were about twice as far off as predicting no change. Against internal photoemission, the conduction edges of insulators other than silica lay 0.5 eV too low on silicon, on average, and 0.5 eV too high on germanium. Barriers for holes were 0.7 eV too high on average, and Al₂O₃'s and HfO₂'s on silicon 0.9 to 2.3 eV too high. Nine of the alloy channels weren't compared, SiGe among them. The channel's gap, which the barrier for electrons subtracts, is unchecked, as are the density, the permittivity and the bonds.", "properties": {}}, "caveats": ["The potential feels no long-range field, and it sets where the ions near the interface end up, and so the interface's dipole. Melting eight pairs again in r²SCAN moved their mean barriers by up to 0.7 eV, and the standard errors leave that out.", "A stack has a gap if r²SCAN gives it over 0.3 eV at its one k-point. The others are averaged in, and the mean is unsound if they are the majority.", "By our own rule, a cell is partly crystallised if its cations' strongest Bragg peak is over half a perfect crystal's. Glassy ones have 0.15 to 0.4 of it, and some lie between.", "The hybrid's gaps of these glasses can miss those of real films by about 2 eV either way. Silica's is 9.9 eV against a measured 8.9 (Afanas'ev and Stesmans, 2000)."], "this_stack": {"electron_barrier_ev": 0.598, "hole_barrier_ev": 2.601, "r2scan_gap_at_one_k_point_ev": 1.528}, "mean_of_all_stacks": {"electron_barrier_ev": 1.475, "hole_barrier_ev": 1.726, "percent_with_a_gap": 90.0}, "partly_crystallised": false, "strongest_bragg_peak_of_the_cations": 0.143, "mean_atom_of_the_channel_faces": {"bonds_to_insulator_anions": 2.062, "bonds_to_insulator_cations": 0.438, "bonds_along_the_face": 0.0, "share_with_under_four_bonds": 0.125}, "largest_force_left_ev_angstrom": 0.054, "quench_ps": 13.8, "structure_from_learned_potential": {"lattice_angstrom": [[11.771, 0.0, 0.0], [0.0, 11.771, 0.0], [0.0, 0.0, 33.529]], "sites_fractional": [["Al", 0.9987, 0.0613, 0.4432], ["In", 0.3047, 0.2645, 0.4472], ["Al", 0.0756, 0.5085, 0.449], ["In", 0.2335, 0.7617, 0.4381], ["Al", 0.5465, 0.0142, 0.4389], ["In", 0.7189, 0.2233, 0.418], ["Al", 0.4969, 0.5615, 0.4529], ["In", 0.7359, 0.703, 0.4228], ["As", 0.1421, 0.367, 0.4007], ["As", 0.4046, 0.123, 0.3965], ["As", 0.0942, 0.8922, 0.3986], ["As", 0.3893, 0.6492, 0.3964], ["As", 0.5983, 0.387, 0.3944], ["As", 0.8968, 0.1389, 0.3869], ["As", 0.6162, 0.8649, 0.3928], ["As", 0.9187, 0.6129, 0.3965], ["Al", 0.0161, 0.2632, 0.3498], ["In", 0.2496, 0.001, 0.3547], ["Al", 0.0018, 0.7555, 0.3516], ["In", 0.2587, 0.5082, 0.3539], ["Al", 0.5027, 0.2527, 0.3498], ["In", 0.7531, 0.9983, 0.351], ["Al", 0.4993, 0.7519, 0.3484], ["In", 0.7553, 0.496, 0.3529], ["As", 0.1142, 0.125, 0.3072], ["As", 0.3858, 0.375, 0.3072], ["As", 0.1142, 0.625, 0.3072], ["As", 0.3858, 0.875, 0.3072], ["As", 0.6142, 0.125, 0.3072], ["As", 0.8858, 0.375, 0.3072], ["As", 0.6142, 0.625, 0.3072], ["As", 0.8858, 0.875, 0.3072], ["Al", 0.0, 0.0, 0.2633], ["In", 0.25, 0.25, 0.2633], ["Al", 0.0, 0.5, 0.2633], ["In", 0.25, 0.75, 0.2633], ["Al", 0.5, 0.0, 0.2633], ["In", 0.75, 0.25, 0.2633], ["Al", 0.5, 0.5, 0.2633], ["In", 0.75, 0.75, 0.2633], ["As", 0.1142, 0.375, 0.2194], ["As", 0.3858, 0.125, 0.2194], ["As", 0.1142, 0.875, 0.2194], ["As", 0.3858, 0.625, 0.2194], ["As", 0.6142, 0.375, 0.2194], ["As", 0.8858, 0.125, 0.2194], ["As", 0.6142, 0.875, 0.2194], ["As", 0.8858, 0.625, 0.2194], ["Al", 0.0, 0.25, 0.1755], ["In", 0.25, 0.0, 0.1755], ["Al", 0.0, 0.75, 0.1755], ["In", 0.25, 0.5, 0.1755], ["Al", 0.5, 0.25, 0.1755], ["In", 0.75, 0.0, 0.1755], ["Al", 0.5, 0.75, 0.1755], ["In", 0.75, 0.5, 0.1755], ["As", 0.1142, 0.125, 0.1316], ["As", 0.3858, 0.375, 0.1316], ["As", 0.1142, 0.625, 0.1316], ["As", 0.3858, 0.875, 0.1316], ["As", 0.6142, 0.125, 0.1316], ["As", 0.8858, 0.375, 0.1316], ["As", 0.6142, 0.625, 0.1316], ["As", 0.8858, 0.875, 0.1316], ["Al", 0.0008, 0.9995, 0.0867], ["In", 0.241, 0.2583, 0.09], ["Al", 0.9872, 0.5133, 0.0906], ["In", 0.2432, 0.756, 0.0877], ["Al", 0.4986, 0.0056, 0.0874], ["In", 0.743, 0.2531, 0.0837], ["Al", 0.4998, 0.5022, 0.0854], ["In", 0.7423, 0.7554, 0.0873], ["As", 0.1062, 0.3942, 0.0503], ["As", 0.3733, 0.1375, 0.0466], ["As", 0.0971, 0.8618, 0.0411], ["As", 0.3842, 0.634, 0.0447], ["As", 0.5999, 0.3801, 0.0336], ["As", 0.897, 0.1339, 0.0418], ["As", 0.5967, 0.8704, 0.0431], ["As", 0.8796, 0.6277, 0.0431], ["Al", 0.0143, 0.2891, 0.9982], ["In", 0.2565, 0.9849, 0.0085], ["Al", 0.9758, 0.735, 0.9855], ["In", 0.2149, 0.5378, 0.0053], ["Al", 0.4303, 0.2784, 0.9939], ["In", 0.7694, 0.9698, 0.0129], ["Al", 0.4472, 0.7464, 0.9834], ["In", 0.7845, 0.4733, 0.9963], ["Si", 0.3049, 0.5836, 0.6594], ["Si", 0.1243, 0.6283, 0.5084], ["O", 0.5879, 0.7171, 0.9563], ["Al", 0.8888, 0.6742, 0.7142], ["Al", 0.6976, 0.5673, 0.5045], ["Al", 0.4436, 0.3336, 0.781], ["Al", 0.9803, 0.499, 0.9362], ["N", 0.0667, 0.2425, 0.6307], ["N", 0.5997, 0.5281, 0.7694], ["Al", 0.2682, 0.2758, 0.5472], ["Al", 0.3561, 0.4049, 0.7092], ["N", 0.4344, 0.6146, 0.5031], ["N", 0.216, 0.5146, 0.6239], ["O", 0.1125, 0.9903, 0.6187], ["Al", 0.654, 0.8757, 0.5618], ["Al", 0.3943, 0.61, 0.8627], ["N", 0.5511, 0.2371, 0.8899], ["O", 0.0773, 0.447, 0.7555], ["N", 0.5296, 0.5197, 0.9148], ["Al", 0.4525, 0.2144, 0.607], ["Si", 0.7886, 0.8209, 0.7681], ["Si", 0.1467, 0.9571, 0.7215], ["Al", 0.2725, 0.717, 0.7401], ["N", 0.6776, 0.9864, 0.6074], ["Al", 0.9067, 0.991, 0.5396], ["Si", 0.856, 0.3885, 0.8543], ["N", 0.4489, 0.8842, 0.7165], ["O", 0.2844, 0.251, 0.8992], ["Al", 0.7045, 0.848, 0.8643], ["Al", 0.976, 0.3313, 0.7645], ["O", 0.1831, 0.6427, 0.5522], ["N", 0.8829, 0.1028, 0.5797], ["N", 0.3208, 0.8924, 0.8233], ["N", 0.6815, 0.1792, 0.5165], ["N", 0.1268, 0.1842, 0.5486], ["Al", 0.3326, 0.0334, 0.5003], ["N", 0.8307, 0.9456, 0.7431], ["Al", 0.3557, 0.8577, 0.6744], ["Al", 0.9166, 0.9192, 0.8369], ["Al", 0.1724, 0.849, 0.8113], ["N", 0.1985, 0.1256, 0.8271], ["N", 0.2861, 0.9691, 0.5499], ["Al", 0.5155, 0.7953, 0.7523], ["N", 0.2262, 0.6087, 0.7008], ["O", 0.0976, 0.1608, 0.4617], ["Al", 0.7035, 0.0305, 0.7302], ["Al", 0.4082, 0.1621, 0.9087], ["Al", 0.7091, 0.6072, 0.7465], ["N", 0.9167, 0.3711, 0.9659], ["Al", 0.4333, 0.888, 0.862], ["Al", 0.5127, 0.1511, 0.5169], ["N", 0.7856, 0.5587, 0.6991], ["N", 0.6454, 0.4756, 0.6186], ["O", 0.1193, 0.41, 0.9153], ["Si", 0.6784, 0.3311, 0.6268], ["N", 0.9066, 0.0738, 0.4901], ["Al", 0.137, 0.49, 0.8679], ["O", 0.5043, 0.09, 0.6944], ["Al", 0.6171, 0.3886, 0.9029], ["Al", 0.697, 0.5945, 0.6534], ["Al", 0.0631, 0.0998, 0.6523], ["N", 0.4354, 0.6027, 0.5865], ["N", 0.2825, 0.4316, 0.5342], ["N", 0.5807, 0.9359, 0.8495], ["Si", 0.7534, 0.0643, 0.4915], ["Si", 0.6534, 0.9902, 0.8111], ["O", 0.9836, 0.5066, 0.5819], ["O", 0.96, 0.0684, 0.8218], ["Al", 0.9404, 0.4591, 0.5358], ["N", 0.8556, 0.3217, 0.8027], ["N", 0.3441, 0.4544, 0.7646], ["Si", 0.4692, 0.0131, 0.7353], ["N", 0.0843, 0.6253, 0.9583], ["N", 0.5594, 0.2628, 0.6446], ["N", 0.7172, 0.4525, 0.8628], ["O", 0.164, 0.7307, 0.7761], ["Al", 0.0636, 0.5629, 0.6193], ["N", 0.0098, 0.5437, 0.4974], ["Al", 0.3785, 0.5093, 0.9334], ["O", 0.1978, 0.3802, 0.8337], ["Al", 0.1923, 0.4687, 0.7901], ["Al", 0.0683, 0.0993, 0.9488], ["N", 0.7735, 0.464, 0.5352], ["N", 0.5879, 0.9925, 0.7657], ["N", 0.1445, 0.9781, 0.7727], ["O", 0.7026, 0.2872, 0.9394], ["Si", 0.8961, 0.9289, 0.6989], ["O", 0.0285, 0.8876, 0.7044], ["N", 0.0262, 0.817, 0.8299], ["N", 0.2256, 0.8406, 0.7045], ["Si", 0.6162, 0.1746, 0.9344], ["Al", 0.856, 0.1749, 0.8359], ["N", 0.1555, 0.0803, 0.696], ["O", 0.2322, 0.8046, 0.9057], ["N", 0.2703, 0.5591, 0.891], ["N", 0.6677, 0.7622, 0.7425], ["N", 0.8665, 0.6939, 0.7693], ["N", 0.9383, 0.4992, 0.8758], ["Si", 0.5017, 0.6701, 0.5449], ["O", 0.6985, 0.2681, 0.5834], ["Al", 0.8361, 0.2115, 0.6892], ["Al", 0.802, 0.5769, 0.8903], ["O", 0.0095, 0.4861, 0.6646], ["N", 0.4123, 0.6866, 0.7633], ["N", 0.4642, 0.5158, 0.8282], ["Al", 0.9939, 0.2239, 0.5818], ["N", 0.8414, 0.797, 0.6807], ["O", 0.4012, 0.4369, 0.4607], ["O", 0.4118, 0.2411, 0.8228], ["Al", 0.4792, 0.7525, 0.6188], ["O", 0.4666, 0.3037, 0.7287], ["N", 0.8302, 0.5886, 0.9456], ["O", 0.0295, 0.6467, 0.7136], ["N", 0.5041, 0.8167, 0.5639], ["O", 0.1187, 0.7614, 0.4928], ["N", 0.068, 0.2102, 0.7642], ["Al", 0.4998, 0.9953, 0.9503], ["N", 0.3987, 0.8914, 0.9732], ["N", 0.3553, 0.1954, 0.5057], ["Al", 0.1125, 0.7409, 0.6839], ["Al", 0.875, 0.4309, 0.6797], ["Al", 0.2869, 0.9225, 0.9288], ["O", 0.9114, 0.3248, 0.717], ["N", 0.1264, 0.2353, 0.9653], ["N", 0.7045, 0.1316, 0.8179], ["O", 0.348, 0.6451, 0.9577], ["N", 0.1755, 0.9979, 0.9532], ["Al", 0.5639, 0.2284, 0.6978], ["Al", 0.5651, 0.2064, 0.8374], ["Al", 0.8322, 0.0108, 0.6194], ["N", 0.7463, 0.9536, 0.5269], ["N", 0.4354, 0.92, 0.6321], ["Al", 0.4906, 0.4954, 0.6222], ["Al", 0.89, 0.7457, 0.6315], ["Si", 0.088, 0.1009, 0.796], ["N", 0.2123, 0.3486, 0.6943], ["Si", 0.4544, 0.5588, 0.7788], ["Al", 0.8636, 0.2512, 0.9326], ["N", 0.2129, 0.5769, 0.47], ["O", 0.806, 0.6309, 0.616], ["Al", 0.1764, 0.8806, 0.517], ["N", 0.506, 0.105, 0.5706], ["N", 0.8956, 0.0566, 0.6702], ["N", 0.7059, 0.7086, 0.8917], ["N", 0.317, 0.278, 0.6015], ["Al", 0.217, 0.6747, 0.9264], ["Al", 0.751, 0.7266, 0.9484], ["O", 0.254, 0.9294, 0.4741], ["N", 0.7675, 0.8841, 0.8134], ["Al", 0.0481, 0.8635, 0.5985], ["N", 0.4158, 0.4936, 0.6688], ["Si", 0.2093, 0.3201, 0.9381], ["N", 0.7081, 0.1913, 0.7254], ["O", 0.6669, 0.9547, 0.6858], ["N", 0.9323, 0.2999, 0.534], ["N", 0.6893, 0.0662, 0.4462], ["N", 0.484, 0.1663, 0.9587], ["Al", 0.2808, 0.5427, 0.5736], ["Al", 0.2011, 0.3309, 0.6364], ["Al", 0.7238, 0.2512, 0.7775], ["O", 0.3734, 0.0816, 0.7599], ["Al", 0.2648, 0.2499, 0.8446], ["O", 0.3513, 0.7178, 0.649], ["Al", 0.5657, 0.9939, 0.6489], ["O", 0.8937, 0.8743, 0.6041], ["Al", 0.2908, 0.0259, 0.799], ["Al", 0.0215, 0.1927, 0.506], ["N", 0.8709, 0.2644, 0.8786], ["Al", 0.6789, 0.805, 0.6873], ["N", 0.0542, 0.9269, 0.5472], ["Al", 0.0261, 0.6894, 0.7983], ["N", 0.9154, 0.1044, 0.9422], ["N", 0.6651, 0.0372, 0.9422], ["Al", 0.8234, 0.9829, 0.932], ["O", 0.8298, 0.9292, 0.8824], ["Al", 0.154, 0.2188, 0.7183], ["Al", 0.156, 0.0426, 0.5692], ["O", 0.4831, 0.0201, 0.4876], ["Si", 0.3278, 0.5095, 0.4948], ["N", 0.6498, 0.5817, 0.4552], ["N", 0.4673, 0.7356, 0.8812], ["Al", 0.7735, 0.3023, 0.5374], ["N", 0.7965, 0.3211, 0.6534], ["O", 0.5967, 0.3199, 0.8005], ["N", 0.6026, 0.7171, 0.6519], ["O", 0.1095, 0.5673, 0.8206], ["Al", 0.1117, 0.4991, 0.7053], ["Al", 0.7275, 0.5554, 0.5781], ["N", 0.8445, 0.8446, 0.9661], ["N", 0.3242, 0.385, 0.9637], ["Al", 0.4216, 0.9555, 0.5777], ["Si", 0.5659, 0.6674, 0.9083], ["Al", 0.6124, 0.4738, 0.8205], ["Al", 0.6803, 0.1116, 0.5707], ["N", 0.6501, 0.658, 0.5458], ["N", 0.4054, 0.006, 0.9026], ["N", 0.0499, 0.7268, 0.6309]]}, "structure_after_r2scan": {"lattice_angstrom": [[11.771, 0.0, 0.0], [0.0, 11.771, 0.0], [0.0, 0.0, 33.529]], "sites_fractional": [["Al", 0.9912, 0.0543, 0.4423], ["In", 0.2994, 0.2555, 0.4471], ["Al", 0.0705, 0.5001, 0.449], ["In", 0.2269, 0.7526, 0.4377], ["Al", 0.5389, 0.0058, 0.438], ["In", 0.714, 0.2193, 0.4196], ["Al", 0.4954, 0.548, 0.4517], ["In", 0.7359, 0.703, 0.4237], ["As", 0.1386, 0.3602, 0.4009], ["As", 0.401, 0.1189, 0.3959], ["As", 0.0896, 0.8872, 0.3986], ["As", 0.3854, 0.6442, 0.3972], ["As", 0.5971, 0.3842, 0.395], ["As", 0.8907, 0.1374, 0.387], ["As", 0.6139, 0.8597, 0.392], ["As", 0.9178, 0.6106, 0.3973], ["Al", 0.0129, 0.2603, 0.3499], ["In", 0.2461, 0.9972, 0.3546], ["Al", 0.9991, 0.7523, 0.3513], ["In", 0.255, 0.5037, 0.3544], ["Al", 0.501, 0.2505, 0.35], ["In", 0.7493, 0.9954, 0.3508], ["Al", 0.4956, 0.7474, 0.3484], ["In", 0.754, 0.4949, 0.3535], ["As", 0.1142, 0.125, 0.3072], ["As", 0.3858, 0.375, 0.3072], ["As", 0.1142, 0.625, 0.3072], ["As", 0.3858, 0.875, 0.3072], ["As", 0.6142, 0.125, 0.3072], ["As", 0.8858, 0.375, 0.3072], ["As", 0.6142, 0.625, 0.3072], ["As", 0.8858, 0.875, 0.3072], ["Al", 0.0, 0.0, 0.2633], ["In", 0.25, 0.25, 0.2633], ["Al", 0.0, 0.5, 0.2633], ["In", 0.25, 0.75, 0.2633], ["Al", 0.5, 0.0, 0.2633], ["In", 0.75, 0.25, 0.2633], ["Al", 0.5, 0.5, 0.2633], ["In", 0.75, 0.75, 0.2633], ["As", 0.1142, 0.375, 0.2194], ["As", 0.3858, 0.125, 0.2194], ["As", 0.1142, 0.875, 0.2194], ["As", 0.3858, 0.625, 0.2194], ["As", 0.6142, 0.375, 0.2194], ["As", 0.8858, 0.125, 0.2194], ["As", 0.6142, 0.875, 0.2194], ["As", 0.8858, 0.625, 0.2194], ["Al", 0.0, 0.25, 0.1755], ["In", 0.25, 0.0, 0.1755], ["Al", 0.0, 0.75, 0.1755], ["In", 0.25, 0.5, 0.1755], ["Al", 0.5, 0.25, 0.1755], ["In", 0.75, 0.0, 0.1755], ["Al", 0.5, 0.75, 0.1755], ["In", 0.75, 0.5, 0.1755], ["As", 0.1142, 0.125, 0.1316], ["As", 0.3858, 0.375, 0.1316], ["As", 0.1142, 0.625, 0.1316], ["As", 0.3858, 0.875, 0.1316], ["As", 0.6142, 0.125, 0.1316], ["As", 0.8858, 0.375, 0.1316], ["As", 0.6142, 0.625, 0.1316], ["As", 0.8858, 0.875, 0.1316], ["Al", 0.0066, 0.9958, 0.0876], ["In", 0.2455, 0.2531, 0.0899], ["Al", 0.9915, 0.5085, 0.0899], ["In", 0.2409, 0.76, 0.0889], ["Al", 0.5015, 0.0012, 0.0868], ["In", 0.7427, 0.2503, 0.084], ["Al", 0.4999, 0.4981, 0.0848], ["In", 0.7447, 0.7518, 0.0871], ["As", 0.1012, 0.3797, 0.049], ["As", 0.369, 0.1243, 0.0457], ["As", 0.0898, 0.8531, 0.0431], ["As", 0.377, 0.6299, 0.0457], ["As", 0.5925, 0.3671, 0.0324], ["As", 0.8955, 0.1265, 0.0428], ["As", 0.5971, 0.8636, 0.0418], ["As", 0.8801, 0.6194, 0.0421], ["Al", 0.0035, 0.2718, 0.9981], ["In", 0.2471, 0.9709, 0.0082], ["Al", 0.9347, 0.683, 0.9724], ["In", 0.2001, 0.5357, 0.0074], ["Al", 0.4187, 0.2562, 0.9917], ["In", 0.7801, 0.9516, 0.0136], ["Al", 0.4282, 0.7255, 0.9822], ["In", 0.7796, 0.4588, 0.9983], ["Si", 0.292, 0.5657, 0.6594], ["Si", 0.1213, 0.6128, 0.5094], ["O", 0.5663, 0.6966, 0.9543], ["Al", 0.8778, 0.6533, 0.7139], ["Al", 0.6922, 0.5644, 0.5043], ["Al", 0.4301, 0.3177, 0.7814], ["Al", 0.9798, 0.4641, 0.9328], ["N", 0.0511, 0.2235, 0.6307], ["N", 0.5884, 0.5081, 0.7696], ["Al", 0.2584, 0.2599, 0.5471], ["Al", 0.3472, 0.385, 0.708], ["N", 0.4353, 0.5969, 0.5034], ["N", 0.2074, 0.4956, 0.6237], ["O", 0.1031, 0.974, 0.6183], ["Al", 0.6487, 0.8478, 0.5575], ["Al", 0.383, 0.5788, 0.8618], ["N", 0.5353, 0.2161, 0.8885], ["O", 0.0636, 0.4261, 0.7544], ["N", 0.5121, 0.4977, 0.913], ["Al", 0.4412, 0.1995, 0.6068], ["Si", 0.7739, 0.7985, 0.767], ["Si", 0.1308, 0.9379, 0.721], ["Al", 0.2617, 0.6988, 0.7404], ["N", 0.6678, 0.9651, 0.6057], ["Al", 0.8977, 0.9778, 0.5378], ["Si", 0.8394, 0.365, 0.8549], ["N", 0.4357, 0.8601, 0.7153], ["O", 0.2703, 0.2247, 0.8981], ["Al", 0.6909, 0.824, 0.8632], ["Al", 0.9625, 0.3097, 0.7647], ["O", 0.179, 0.6245, 0.5534], ["N", 0.8678, 0.0864, 0.5788], ["N", 0.3059, 0.8691, 0.8215], ["N", 0.6715, 0.1637, 0.5168], ["N", 0.1127, 0.1711, 0.5482], ["Al", 0.3236, 0.0221, 0.4993], ["N", 0.8145, 0.9224, 0.7418], ["Al", 0.341, 0.84, 0.6736], ["Al", 0.9024, 0.8959, 0.8362], ["Al", 0.1572, 0.8272, 0.8108], ["N", 0.1836, 0.1, 0.8275], ["N", 0.2759, 0.9574, 0.5491], ["Al", 0.5035, 0.7795, 0.7536], ["N", 0.2134, 0.5925, 0.7005], ["O", 0.0878, 0.1545, 0.4615], ["Al", 0.6861, 0.0051, 0.7287], ["Al", 0.3933, 0.1357, 0.9078], ["Al", 0.6997, 0.5854, 0.7469], ["N", 0.9044, 0.3512, 0.9646], ["Al", 0.4171, 0.8626, 0.8605], ["Al", 0.5039, 0.137, 0.517], ["N", 0.7786, 0.5349, 0.6999], ["N", 0.6395, 0.4611, 0.6194], ["O", 0.1086, 0.3811, 0.9124], ["Si", 0.6646, 0.3148, 0.627], ["N", 0.8977, 0.063, 0.4891], ["Al", 0.1312, 0.4639, 0.8662], ["O", 0.4935, 0.0678, 0.6945], ["Al", 0.601, 0.3655, 0.9025], ["Al", 0.7016, 0.573, 0.6536], ["Al", 0.0489, 0.0808, 0.6519], ["N", 0.4301, 0.5968, 0.5868], ["N", 0.2831, 0.4159, 0.535], ["N", 0.5654, 0.9069, 0.8478], ["Si", 0.7443, 0.0513, 0.4905], ["Si", 0.638, 0.9653, 0.8105], ["O", 0.9731, 0.4905, 0.5817], ["O", 0.9446, 0.0462, 0.821], ["Al", 0.9299, 0.4459, 0.5352], ["N", 0.8405, 0.2992, 0.8027], ["N", 0.3301, 0.4357, 0.7628], ["Si", 0.4537, 0.9895, 0.7342], ["N", 0.0673, 0.5976, 0.9534], ["N", 0.55, 0.239, 0.6447], ["N", 0.7025, 0.4319, 0.8633], ["O", 0.1513, 0.7079, 0.7759], ["Al", 0.0561, 0.5451, 0.6183], ["N", 0.0044, 0.531, 0.4978], ["Al", 0.3624, 0.4854, 0.9334], ["O", 0.1877, 0.3559, 0.8316], ["Al", 0.1802, 0.4463, 0.7885], ["Al", 0.0536, 0.0765, 0.9494], ["N", 0.7602, 0.454, 0.5345], ["N", 0.5721, 0.9622, 0.7648], ["N", 0.1282, 0.9566, 0.7723], ["O", 0.6863, 0.2647, 0.9385], ["Si", 0.8802, 0.9073, 0.6977], ["O", 0.013, 0.8676, 0.7033], ["N", 0.0115, 0.7937, 0.8288], ["N", 0.2121, 0.8231, 0.7046], ["Si", 0.6014, 0.1511, 0.932], ["Al", 0.8394, 0.1512, 0.8359], ["N", 0.1385, 0.0619, 0.6961], ["O", 0.2186, 0.7818, 0.9054], ["N", 0.2578, 0.5341, 0.89], ["N", 0.6534, 0.7387, 0.7416], ["N", 0.851, 0.6705, 0.7689], ["N", 0.9215, 0.4741, 0.8768], ["Si", 0.4948, 0.6607, 0.5447], ["O", 0.686, 0.2554, 0.5831], ["Al", 0.8219, 0.1888, 0.6889], ["Al", 0.7899, 0.557, 0.892], ["O", 0.0, 0.4664, 0.6642], ["N", 0.4009, 0.6683, 0.7644], ["N", 0.4486, 0.4842, 0.8263], ["Al", 0.979, 0.2082, 0.5813], ["N", 0.8251, 0.7738, 0.68], ["O", 0.3979, 0.4237, 0.4603], ["O", 0.3969, 0.2178, 0.821], ["Al", 0.4622, 0.744, 0.6161], ["O", 0.4561, 0.2847, 0.7289], ["N", 0.8192, 0.5835, 0.9469], ["O", 0.0178, 0.6285, 0.7132], ["N", 0.493, 0.8067, 0.5618], ["O", 0.1168, 0.7461, 0.4939], ["N", 0.0577, 0.1909, 0.7648], ["Al", 0.4878, 0.972, 0.949], ["N", 0.3851, 0.8709, 0.9719], ["N", 0.3467, 0.1824, 0.5057], ["Al", 0.1019, 0.7214, 0.6838], ["Al", 0.8678, 0.4068, 0.6797], ["Al", 0.2734, 0.9007, 0.9282], ["O", 0.9015, 0.2993, 0.7167], ["N", 0.1122, 0.2142, 0.9649], ["N", 0.6874, 0.1076, 0.8171], ["O", 0.3284, 0.6205, 0.9576], ["N", 0.1663, 0.9816, 0.9521], ["Al", 0.5518, 0.2073, 0.6979], ["Al", 0.5485, 0.1845, 0.8362], ["Al", 0.8206, 0.9911, 0.618], ["N", 0.7395, 0.9365, 0.5245], ["N", 0.4241, 0.9019, 0.6312], ["Al", 0.5007, 0.528, 0.6309], ["Al", 0.8842, 0.7293, 0.6312], ["Si", 0.074, 0.0793, 0.796], ["N", 0.2023, 0.3288, 0.6937], ["Si", 0.4422, 0.5385, 0.7779], ["Al", 0.8475, 0.2274, 0.933], ["N", 0.2098, 0.5614, 0.4711], ["O", 0.8005, 0.6162, 0.6156], ["Al", 0.1674, 0.8696, 0.5165], ["N", 0.4969, 0.0904, 0.5707], ["N", 0.881, 0.0357, 0.6695], ["N", 0.6884, 0.6853, 0.8909], ["N", 0.3, 0.2493, 0.6017], ["Al", 0.2002, 0.6504, 0.9244], ["Al", 0.7238, 0.7131, 0.9477], ["O", 0.2438, 0.9192, 0.4735], ["N", 0.7538, 0.861, 0.8123], ["Al", 0.0404, 0.8479, 0.5975], ["N", 0.4055, 0.4804, 0.6695], ["Si", 0.199, 0.2937, 0.9374], ["N", 0.6948, 0.166, 0.7253], ["O", 0.651, 0.9278, 0.6841], ["N", 0.9179, 0.287, 0.5338], ["N", 0.6806, 0.0593, 0.4454], ["N", 0.4711, 0.142, 0.9572], ["Al", 0.2795, 0.5256, 0.5745], ["Al", 0.1884, 0.3076, 0.636], ["Al", 0.7095, 0.2273, 0.7771], ["O", 0.3576, 0.0573, 0.7585], ["Al", 0.2513, 0.2249, 0.8437], ["O", 0.3365, 0.7014, 0.6481], ["Al", 0.556, 0.9768, 0.6465], ["O", 0.8873, 0.8569, 0.6044], ["Al", 0.2757, 0.0031, 0.7982], ["Al", 0.0093, 0.1825, 0.5054], ["N", 0.8529, 0.2402, 0.8787], ["Al", 0.6583, 0.778, 0.6863], ["N", 0.0445, 0.9141, 0.5466], ["Al", 0.0136, 0.6655, 0.7981], ["N", 0.8999, 0.0807, 0.9424], ["N", 0.6499, 0.0149, 0.9379], ["Al", 0.8063, 0.9606, 0.9306], ["O", 0.8158, 0.9063, 0.881], ["Al", 0.1411, 0.2004, 0.7183], ["Al", 0.1466, 0.0309, 0.569], ["O", 0.474, 0.0081, 0.4866], ["Si", 0.3258, 0.4944, 0.4951], ["N", 0.6467, 0.5811, 0.4551], ["N", 0.4502, 0.709, 0.8785], ["Al", 0.7593, 0.2904, 0.5369], ["N", 0.782, 0.3014, 0.6543], ["O", 0.5839, 0.2979, 0.8], ["N", 0.5843, 0.6796, 0.6509], ["O", 0.0952, 0.5419, 0.8201], ["Al", 0.1013, 0.4794, 0.7047], ["Al", 0.7187, 0.5426, 0.5781], ["N", 0.8264, 0.8235, 0.9635], ["N", 0.315, 0.3578, 0.9618], ["Al", 0.4127, 0.9443, 0.5762], ["Si", 0.5483, 0.644, 0.9064], ["Al", 0.6003, 0.4502, 0.8202], ["Al", 0.6732, 0.0946, 0.5703], ["N", 0.6486, 0.6588, 0.5467], ["N", 0.3925, 0.9809, 0.9009], ["N", 0.0424, 0.7095, 0.6304]]}, "definitions": "The barrier for holes is the channel's valence edge less the insulator's, and that for electrons is the insulator's conduction edge less the channel's. By our own rule, the glass's valence edge passes over one filled level for every 20 anions, which in oxides usually puts it 0.2 to 0.7 eV under the highest, and with nitrogen can put it further. Its conduction edge passes over up to as many empty levels that are spread over fewer than ten atoms.", "run_times": ["r²SCAN and HSE06 on the channel's crystal in our DFT code (8 atoms): 322 s on 16 vCPUs (Intel Xeon).", "melt, quench and vibrations of the glass with PET-MAD, 6 runs (131 atoms): 1,709 to 1,812 s each on 4 vCPUs (Intel Xeon).", "r²SCAN relaxation of the glass in our DFT code, 6 runs (131 atoms): 104 to 210 s each on 16 vCPUs (AMD EPYC, Intel Xeon).", "levels of the glass in our DFT code, once with HSE06 and twice with dielectric-dependent PBE0, 6 runs (131 atoms): 132 to 283 s each on 16 vCPUs (AMD EPYC).", "melt and quench of the insulator on the channel with PET-MAD, 10 runs (285 atoms): 717 to 1,866 s each on 16 vCPUs (AMD EPYC, Intel Xeon).", "r²SCAN relaxation of the stack in our DFT code, 10 runs (285 atoms): 189 to 485 s each on 16 vCPUs (AMD EPYC, Intel Xeon)."]}